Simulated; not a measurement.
{"formula": "MgNiCo5O12", "space_group": "P1", "property": "orbital make-up of the electronic states", "method": {"name": "r²SCAN+U+rVV10 (U = 2.4 eV on Ni and 2.3 eV on Co), with Löwdin's projections of the states", "program": "our DFT code", "known_error": "In our tests on eleven compounds of Cr to Ni, VASP's U, which acts on other orbitals than our DFT code's, gave the d states 1 to 9 points more of the valence edge, in one made the lowest empty state another band's, and moved the d states' centre up by up to 0.4 eV and the anion's p down by up to 0.6 in the five where those were compared, while another choice of orbitals often changes a share by 10 to 60% of itself."}, "notes": ["Our DFT code projects the states on free atoms' orbitals, made orthogonal by Löwdin's method, and our own script averages over energy, so counts and shares are approximate.", "A shell's centre is the mean energy of the middle 80% of its filled states, over all its element's atoms, and its marks are the means around their 10% and 90% points. Its count includes its share of the bonds, so a formally empty shell has one too.", "What a shell has below the lowest energy that is counted, as in the 2s bands of N, O and F, is left out, so its count can be short.", "Energies are from the valence-band top, and states are counted down to −12 eV. A shell may have gaps between its marks, so its centre is a mean and needn't be a level. Weight in a distant band can pull a mark far out, and the centre too.", "The U lowers the filled states of the shell that it acts on and raises the empty ones, so these figures depend on its size.", "The shares of the highest filled and the lowest empty state are means over any states that are degenerate with them. Those within 0.3 eV can differ, since a flatter band nearby can outweigh that state.", "The rest of the states lies in shells that aren't named, such as most elements' outer s, or in no orbital, as between the atoms. Most metals' empty p shells aren't projected on, so their neighbours' counts and shares take in part of that weight.", "The remaining notes are on the crystal's structure and ground state.", "In our tests on oxides, the gap in r²SCAN with a U missed measured ones by 0.5 eV on average, and was about as often too wide as too narrow.", "r²SCAN+U+rVV10 can choose the wrong magnetic order, or give one to a crystal that really has none.", "With a U, an order of the d orbitals can distort a crystal far more than it really does."], "caution": "The crystal's structure or ground state is in some doubt; see the notes after the results.", "values": {"filled_shells": {"Ni 3d": {"electrons_per_atom": 8.0, "centre_eV": -3.8, "lower_mark_eV": -6.0, "upper_mark_eV": -1.6}, "Co 3d": {"electrons_per_atom": 7.0, "centre_eV": -2.87, "lower_mark_eV": -5.9, "upper_mark_eV": -0.4}, "O 2p": {"electrons_per_atom": 4.9, "centre_eV": -3.22, "lower_mark_eV": -5.9, "upper_mark_eV": -0.7}}, "shares_within_0.3_eV_of_the_valence_band_top_percent": {"O 2p": 50, "Co 3d": 47, "Ni 3d": 1, "the rest": 2}, "shares_within_0.3_eV_of_the_conduction_band_bottom_percent": {"Co 3d": 62, "O 2p": 24, "Ni 3d": 12, "the rest": 3}, "shares_of_the_highest_filled_state_percent": {"O 2p": 59, "Co 3d": 37, "Ni 3d": 3, "the rest": 2}, "shares_of_the_lowest_empty_state_percent": {"Co 3d": 59, "O 2p": 21, "Ni 3d": 18, "the rest": 3}}, "structure": {"cell": {"a": 4.819, "b": 4.824, "c": 9.338, "alpha": 85.04, "beta": 80.08, "gamma": 60.05}, "sites": [["Mg", "1a", 0, 0, 0], ["Ni", "1a", 0.5764, 0.003, 0.2605], ["Co", "1a", 0.0924, 0.001, 0.7185], ["Co", "1a", 0.2452, 0.6684, 0.2618], ["Co", "1a", 0.4188, 0.3349, 0.7382], ["Co", "1a", 0.7535, 0.6678, 0.7365], ["Co", "1a", 0.9096, 0.3388, 0.2649], ["O", "1a", 0.0484, 0.3198, 0.8419], ["O", "1a", 0.119, 0.6593, 0.6313], ["O", "1a", 0.2117, 0.3322, 0.3627], ["O", "1a", 0.2709, 0.0078, 0.1528], ["O", "1a", 0.3699, 0.6847, 0.842], ["O", "1a", 0.4642, 0.9987, 0.6328], ["O", "1a", 0.547, 0.6714, 0.3627], ["O", "1a", 0.6261, 0.3247, 0.152], ["O", "1a", 0.7356, 0.9981, 0.8423], ["O", "1a", 0.7798, 0.3465, 0.6322], ["O", "1a", 0.8717, 0.006, 0.3628], ["O", "1a", 0.9435, 0.6799, 0.1522]], "relaxed_in": "r²SCAN+U+rVV10 (U = 2.4 eV on Ni and 2.3 eV on Co)", "starting_structure": "a calculated one from the Materials Project"}, "ground_state": {"method": "r²SCAN+U+rVV10", "program": "our DFT code", "energy_above_hull_meV_per_atom": 139, "magnetic_order": "antiferromagnetic"}, "notes_on_the_results": {"notes": ["The remaining notes are on the crystal's structure and ground state.", "The crystal's structure is within 0.1 Å of space group Cm.", "The crystal's relaxation began in space group Cm with 19 atoms in the primitive cell, and didn't keep that symmetry.", "The electrons with a U may settle in several states, and this is the lowest that a search found in this cell."]}, "run_times": {"this_property": ["Our DFT code, r²SCAN+U+rVV10 single point with density of states (38 atoms, 45 k-points, 504-point k-mesh for the density of states, spin-polarised): 8.1 min on 16 vCPUs (AMD EPYC)."]}}